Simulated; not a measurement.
{"formula": "HoCuAl", "space_group": "P-62m", "property": "surface energy and work function", "of": {"face": "(1 0 -1 0)", "termination": "Ho, with Cu at 0.50 Å beneath it as cut"}, "method": {"name": "r²SCAN on a slab", "program": "our DFT code", "known_error": "In our r²SCAN tests, work functions were 0.2 eV too low on average and up to 0.7 (37 faces of 16 crystals), and five elements' mean surface energies within 21% of measurement; compounds' are untested."}, "notes": ["The surface stress is rough: in our test on one face of a metal, it went from 0.8 to 1.9 N/m with the mesh and the thickness.", "The cut breaks 14.4 Ho–Al (3.15 Å), 14.4 Ho–Cu (2.89 Å), 14.4 Ho–Ho (3.64 Å) and 7.2 Cu–Al (2.74 Å) bonds per nm², for the two new faces together.", "The slab is bare and stoichiometric. A learned potential (PET-OMat) chose its cut and starting positions, from which r²SCAN relaxed it. A reconstruction may have been missed, and no other thickness was tried.", "The remaining notes are on the crystal's structure and ground state.", "Ho is calculated as trivalent, with its 4f electrons held in the core, so their moment and levels are left out. Its PAW file is pslibrary's, regenerated with an added f projector that was set by agreement with VASP."], "caution": "The crystal's structure or ground state is in some doubt; see the notes after the results.", "values": {"surface_energy_J_per_m2": 1.59, "work_function_eV": 3.17, "tensile_surface_stress_averaged_over_directions_N_per_m": 1.0, "outer_atoms_move_out_from_slab_middle_A": {"Ho": -0.14}}, "structure": {"cell": {"a": 6.976, "c": 3.968}, "sites": [["Ho", "3f", 0.4153, 0, 0], ["Cu", "1a", 0, 0, 0], ["Cu", "2d", "1/3", "2/3", 0.5], ["Al", "3g", 0.7655, 0, 0.5]], "relaxed_in": "r²SCAN", "starting_structure": "a calculated one from the Materials Project", "slab": {"atoms": 27, "thickness_A": 18.1, "surface_cell": {"a": 3.97, "b": 6.98, "gamma": 90.0}}}, "ground_state": {"method": "r²SCAN", "program": "our DFT code", "energy_above_hull_meV_per_atom": 0, "magnetic_order_without_4f_moments": "none"}, "notes_on_the_results": {"notes": ["The remaining notes are on the crystal's structure and ground state.", "Learned potentials relaxed some other structures of this formula and put them higher, and DFT didn't calculate them, so one may still be lower."]}, "run_times": {"this_property": ["The learned potential PET-OMat, first guess at the structure, which DFT may not use (9 atoms): 10 s on 4 vCPUs (AMD EPYC).", "The learned potential PET-OMat, screening and relaxations of candidate slabs, 3 runs (at most 112 atoms): from 26 s (1 face) to 2.8 min (11 faces) on 16 vCPUs, summing to 4.0 min.", "Our DFT code, r²SCAN relaxation in a fixed cell, 3 runs (cell with vacuum): from 45 s (27 atoms, 36 k-points, 4 steps) to 99 s (27 atoms, 60 k-points, 5 steps) on 16 vCPUs, summing to 3.4 min.", "Our DFT code, r²SCAN single point, 4 runs: from 25 s (9 atoms, 1,088 k-points) to 3.5 min (45 atoms, 49 k-points, cell with vacuum) on 4 vCPUs, summing to 7.8 min.", "Our DFT code, r²SCAN single point, 2 runs (27 atoms, cell with vacuum): 38 s (64 k-points) and 41 s (112 k-points) on 16 vCPUs.", "Together these used 2.8 vCPU-hours.", "These runs were for 3 cuts of its faces together."]}}